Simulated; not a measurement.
{"formula": "Cu5Te6", "space_group": "C2/m", "property": "electric field gradients and quadrupole couplings", "method": {"name": "r²SCAN", "program": "dft", "known_error": "In our tests on 74 crystals, 83 quadrupole couplings of various elements lay typically 10% from the measured ones, and within 25% four times in five, though small ones can be far off."}, "notes": ["The gradients are for atoms at rest. Vzz is the tensor's principal value of largest size. A coupling is the size of eQVzz/h, for the isotope's tabulated quadrupole moment Q (Stone, IAEA, INDC(NDS)-0833, 2021). A site's number counts its element's sites in the structure's order.", "Spin–orbit coupling is left out, which can move the gradients at and beside Te. In our tests it moved some heavy elements' by next to nothing, and Bi's in Bi₂Se₃ by over half."], "caution": "Some of these results are doubtful; see the notes after them.", "values": {"sites": {"Cu1": {"Vzz_1e21_V_per_m2": -1.07, "asymmetry": 0.32, "Vzz_axis": "towards a neighbouring Te", "isotope": "63Cu", "quadrupole_coupling_size_MHz": 5.69, "highest_NQR_line_MHz": 2.89}, "Cu2": {"Vzz_1e21_V_per_m2": 0.52, "asymmetry": 0.68, "Vzz_axis": "towards a neighbouring Te", "isotope": "63Cu", "quadrupole_coupling_size_MHz": 2.77, "highest_NQR_line_MHz": 1.49}, "Cu3": {"Vzz_1e21_V_per_m2": -0.57, "asymmetry": 0.45, "Vzz_axis": "towards a neighbouring Te", "isotope": "63Cu", "quadrupole_coupling_size_MHz": 3.03, "highest_NQR_line_MHz": 1.57}, "Te1": {"Vzz_1e21_V_per_m2": -11.2, "asymmetry": 0.65}, "Te2": {"Vzz_1e21_V_per_m2": -11.8, "asymmetry": 0.75}}}, "structure": {"cell": {"a": 6.646, "b": 11.588, "c": 6.76, "beta": 109.72}, "sites": [["Cu", "2a", 0, 0, 0], ["Cu", "4g", 0, 0.3288, 0], ["Cu", "4h", 0, 0.1646, 0.5], ["Te", "4i", 0.2469, 0, 0.7754], ["Te", "8j", 0.236, 0.1728, 0.2545]], "relaxed_in": "r²SCAN", "starting_structure": "a calculated one from the Alexandria database"}, "ground_state": {"method": "r²SCAN", "program": "dft", "energy_above_hull_meV_per_atom": 105, "magnetic_order": "none"}, "notes_on_the_results": {"notes": ["At Cu1, a coarser mesh of k-points changes the gradient by 8%.", "At Cu2, a coarser mesh of k-points changes the gradient by 8%.", "At Cu3, a coarser mesh of k-points changes the gradient by 21%.", "By Löwdin's projections, Cu1's d orbitals hold 9.68 electrons, and dxy + dx²−y² − (dxz + dyz)/2 − dz² is +0.08, with z along the axis of Vzz; Cu2's d orbitals hold 9.70 electrons, and dxy + dx²−y² − (dxz + dyz)/2 − dz² is −0.08, with z along the axis of Vzz; Cu3's d orbitals hold 9.70 electrons, and dxy + dx²−y² − (dxz + dyz)/2 − dz² is +0.04, with z along the axis of Vzz. These counts move charge from anions to cations, so they compare only between sites with like neighbours, and to about 0.03 electron. A positive imbalance makes Vzz more positive, but uneven p orbitals, which aren't counted, often outweigh it.", "At Te1 and Te2, a coarser mesh of k-points may change the gradient by up to a quarter, or by 0.04 × 10²¹ V/m² where it is small.", "The remaining notes are on the crystal's structure and ground state.", "Started from a learned potential's guess instead, DFT relaxes the crystal into another form, with space group C2/m and 25.34 Å³ per atom, which is 9 meV per atom lower, and which the energy above the hull doesn't count."]}, "run_times": {"this_property": ["r²SCAN single point with electric field gradients, 2 runs (11 atoms): 16 s (420 k-points) and 76 s (900 k-points) on 16 vCPUs (Intel Xeon).", "r²SCAN single point (11 atoms, 420 k-points): 45 s on 16 vCPUs (Intel Xeon).", "Together these used 37 vCPU-minutes."]}}